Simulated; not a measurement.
{"material": "amorphous Hf₅₁Sr₃₀Zr₁₉ oxide", "nominal_atomic_percent": {"Hf": 18.89, "O": 62.96, "Sr": 11.11, "Zr": 7.04}, "how_its_cells_were_made": "The learned potential PET-MAD-S 1.6 cooled 6 melts of about 100 atoms (starting temperature 4400 to 4500 K) at 96 to 290 K/ps, with its pressure corrected to DFT's, to 45% of their starting temperature, and then to 300 K in a few ps. VASP, in r²SCAN+rVV10 without spin, then relaxed each glass's atoms and volume at 0 K. Springs kept the hot anions from pairing. So fast a quench leaves more disorder than a real glass has, and the composition may really crystallise or unmix.", "cell": "Number 3 of 6. One cell's values scatter about the glass's.", "atoms_in_the_cell": {"Hf": 19, "O": 63, "Sr": 11, "Zr": 7}, "structure": {"method": "A learned potential's quench, last relaxed in r²SCAN+rVV10 by our DFT code.", "cubic_cell_side_angstrom": 11.383, "positions_angstrom": {"Hf": [[9.97, 9.18, 0.39], [3.8, 4.85, 9.29], [5.04, 4.09, 2.77], [9.44, 2.55, 1.24], [4.2, 9.47, 2.38], [9.63, 8.89, 4.34], [2.52, 5.61, 3.93], [0.66, 7.58, 6.26], [6.44, 6.7, 8.45], [6.83, 8.66, 0.27], [2.66, 2.27, 5.25], [6.21, 3.69, 11.17], [1.37, 8.06, 2.55], [8.05, 2.71, 4.9], [4.14, 6.66, 1.08], [9.06, 6.11, 5.96], [5.11, 9.66, 9.1], [8.14, 11.36, 2.98], [2.16, 10.85, 8.29]], "O": [[5.57, 8.04, 1.72], [0.53, 6.9, 8.12], [4.17, 0.03, 8.56], [6.27, 10.58, 2.52], [8.83, 4.61, 4.7], [3.34, 5.03, 1.99], [1.74, 9.43, 6.45], [10.93, 10.92, 0.13], [11.03, 2.72, 8.87], [8.27, 9.83, 10.8], [7.07, 5.89, 6.61], [0.23, 8.23, 1.02], [9.12, 0.83, 9.53], [2.32, 6.74, 5.57], [9.0, 10.69, 4.87], [3.92, 2.61, 3.47], [5.82, 7.82, 10.2], [4.52, 5.34, 4.48], [11.05, 5.69, 10.6], [6.87, 2.95, 6.6], [6.16, 5.01, 9.63], [8.19, 3.63, 0.14], [4.26, 9.55, 4.38], [11.13, 5.74, 5.76], [0.94, 6.12, 2.8], [4.08, 0.63, 4.86], [1.38, 0.83, 4.21], [9.71, 5.11, 7.82], [1.84, 0.54, 10.04], [8.53, 7.27, 4.27], [6.49, 3.9, 4.11], [0.95, 2.93, 6.31], [0.06, 11.03, 8.33], [6.42, 2.0, 10.05], [9.33, 9.74, 2.44], [2.29, 0.59, 6.62], [9.47, 2.38, 6.19], [8.46, 7.65, 0.75], [5.67, 2.51, 1.58], [2.03, 4.44, 8.68], [3.82, 0.05, 1.79], [3.02, 8.44, 0.89], [5.65, 8.39, 7.62], [5.84, 5.28, 1.24], [10.51, 8.53, 9.92], [6.85, 1.1, 4.25], [3.33, 6.17, 10.68], [4.12, 3.04, 6.44], [8.27, 7.34, 8.71], [9.95, 8.15, 6.33], [10.15, 4.17, 2.05], [4.68, 5.65, 7.58], [9.2, 1.85, 3.24], [11.22, 2.17, 0.43], [0.2, 8.48, 4.22], [2.13, 9.89, 3.01], [6.81, 10.81, 8.59], [5.68, 10.4, 10.99], [1.91, 3.8, 4.14], [3.09, 9.19, 9.02], [8.19, 0.79, 1.06], [3.35, 7.39, 3.01], [4.17, 3.44, 10.61]], "Sr": [[11.06, 0.72, 6.15], [0.86, 4.52, 0.8], [8.54, 3.03, 8.47], [10.99, 3.75, 4.27], [1.23, 0.37, 1.74], [8.33, 5.76, 2.28], [4.07, 1.06, 10.82], [4.59, 7.6, 5.64], [1.57, 7.88, 10.29], [9.07, 9.73, 8.26], [5.57, 0.9, 6.83]], "Zr": [[5.54, 4.41, 6.07], [10.17, 6.65, 9.23], [2.55, 10.6, 4.94], [5.12, 1.01, 3.06], [11.19, 0.93, 9.97], [0.34, 4.17, 7.7], [7.43, 0.31, 10.45]]}}, "density": {"method": "The volume that VASP's r²SCAN+rVV10 gave after the learned potential's quench.", "known_error": "It was 4% from the measured density (root mean square) in 45 oxide glasses and dense films.", "g_per_cm3": 6.76}, "thermal_conductivity": {"method": "Calculated by the harmonic theory of Allen and Feldman, in r²SCAN+rVV10 without spin, by our plane-wave PAW DFT code. That relaxed the cell's atoms again at its volume, to 0.003 eV/Å, and found its force constants by perturbation theory, at 500 eV and Γ. They were interpolated to 4×4×4 wavevectors, with the long-ranged forces of the Born charges. A mode's diffusivity sums its couplings to the others by the heat flux, and we gave that sum's delta function a Gaussian's standard deviation of 1 meV, which is four spacings of the lower half of the modes. The modes have Bose–Einstein statistics, and the structure is frozen at every temperature. Anharmonicity, the long free paths of sound waves, any electrons' heat and a film's interfaces are left out.", "known_error": "It usually reads low, and it failed its check on films. For about 55 bulk oxide glasses at room temperature, it gave a median 0.8 of the measured value, and 0.65 to 1.1 for eight in ten. About a quarter of those were measured as diffusivities, which we multiplied by our own heat capacities. For 19 oxide and nitride films the median was 0.8 too, but that range was 0.5 to 1.6, and it predicted the changes between one laboratory's films no better than assuming none. In–Zn and In–Ga–Zn oxides read 0.45 to 0.75, and no oxide of Hf or Zr could be checked. Other temperatures are nearly unchecked, and the cold values can be much lower still, as Si₃N₄'s was at 100 K.", "at_300_k_w_per_m_k": 0.698, "along_x_y_and_z_at_300_k_w_per_m_k": [0.731, 0.729, 0.634], "by_temperature_w_per_m_k": {"100 K": 0.374, "150 K": 0.498, "200 K": 0.589, "250 K": 0.653, "300 K": 0.698, "400 K": 0.754, "500 K": 0.784, "600 K": 0.802}}, "dielectric_response": {"method": "Perturbation theory in r²SCAN+rVV10 by our DFT code, on a shifted 2×2×2 mesh, with the ions' part from the harmonic modes at Γ. One soft mode can dominate that part in a cell.", "known_error": "These weren't themselves checked against measurements. In 356 oxide cells both constants were a median 2% above those of a method in VASP, whose static constant erred by about 25% against measured oxides. That one was 1.6 to 1.8 times too high for five of nine films with much La or Zr, and only 0.4 to 0.6 of the four highest measured constants, those of Nb₂O₅, SrTa₂O₆, LaLuO₃ and a bismuth borate.", "electronic_dielectric_constant": 3.78, "static_dielectric_constant": 16.1, "mean_born_charges_e": {"Hf": 4.67, "O": -2.4, "Sr": 2.57, "Zr": 4.84}}, "notes_on_the_results": {"remarks": ["1 of the 6 melts showed Bragg peaks at first, and ended amorphous only when cooled again, faster."]}, "run_times": ["r²SCAN+rVV10 relaxation, perturbation theory with a field and Allen–Feldman sums in our DFT code (100 atoms): 970 s on 16 vCPUs (AMD EPYC)."]}